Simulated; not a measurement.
{"formula": "Zr3WN6", "space_group": "Cmc2_1", "property": "surface energy and band edges", "of": {"face": "(1 1 0)", "termination": "N, with ZrN at 0.41 Å beneath it as cut"}, "method": {"name": "r²SCAN on a slab, with HSE06 for the band edges that are marked so", "program": "dft", "known_error": "In our tests on ten faces, ionisation energies were on average 0.4 eV off in HSE06 and 0.8 in r²SCAN, and up to 1.1 and 1.7 too low (MgO), and seven faces' affinities 0.3 and 0.4 eV off on average, and up to 0.9 and 1.2; the surface energy is untested."}, "notes": ["The cut breaks 21.6 Zr–N (2.30 to 2.52 Å) bonds per nm², for the two new faces together.", "The slab is bare and stoichiometric. A learned potential (PET-OMat) chose its cut and starting positions, from which r²SCAN relaxed it, with its middle held. A reconstruction may have been missed.", "The values leave out spin–orbit coupling.", "The remaining notes are on the crystal's structure and ground state.", "The gap in r²SCAN is typically 20 to 30% too narrow, by our tests."], "values": {"surface_energy_J_per_m2": 0.97, "ionisation_energy_eV": 5.5, "electron_affinity_eV": 3.52, "ionisation_energy_hse06_eV": 5.92, "electron_affinity_hse06_eV": 3.32, "gap_at_face_eV": 1.98, "tensile_surface_stress_averaged_over_directions_N_per_m": 1.2, "outer_atoms_move_out_from_slab_middle_A": {"N": -0.11}}, "structure": {"cell": {"a": 8.592, "b": 10.934, "c": 5.321}, "sites": [["Zr", "4a", 0, 0.0951, 0], ["Zr", "8b", 0.1953, 0.4041, 0.0538], ["W", "4a", 0, 0.299, 0.5816], ["N", "4a", 0, 0.2875, 0.2274], ["N", "4a", 0, 0.4568, 0.7186], ["N", "8b", 0.1616, 0.019, 0.2777], ["N", "8b", 0.1631, 0.2299, 0.7531]], "relaxed_in": "r²SCAN", "starting_structure": "a calculated one from the Alexandria database", "slab": {"atoms": 60, "thickness_A": 20.3, "surface_cell": {"a": 5.32, "b": 6.95, "gamma": 90.0}}}, "ground_state": {"method": "r²SCAN", "program": "dft", "energy_above_hull_meV_per_atom": 0, "magnetic_order": "none"}, "run_times": {"this_property": ["The learned potential PET-OMat, first guess at the structure, which DFT may not use (20 atoms): 13 s on 4 vCPUs (AMD EPYC).", "The learned potential PET-OMat, screening and relaxations of candidate slabs, 3 runs (at most 128 atoms): from 2.1 min (1 face) to 12 min (13 faces) on 16 vCPUs, summing to 20 min.", "r²SCAN relaxation in a fixed cell, 6 runs (cell with vacuum): from 22 s (40 atoms, 12 k-points, 7 steps) to 1.8 min (120 atoms, 8 k-points, 8 steps) on 16 vCPUs (AMD EPYC), summing to 4.8 min.", "r²SCAN single point, 6 runs (cell with vacuum): from 13 s (40 atoms, 12 k-points) to 63 s (120 atoms, 8 k-points) on 16 vCPUs (AMD EPYC), summing to 2.5 min.", "r²SCAN single point, 6 runs: from 20 s (40 atoms, 6 k-points, cell with vacuum) to 42 s (40 atoms, 12 k-points, cell with vacuum) on 4 vCPUs, summing to 2.8 min.", "r²SCAN single point with band energies, 3 runs (cell with vacuum): from 39 s (60 atoms, 12 k-points, bands at 22 k-points) to 1.8 min (120 atoms, 8 k-points, bands at 18 k-points) on 16 vCPUs (AMD EPYC), summing to 3.3 min.", "r²SCAN single point with band energies, 2 runs (20 atoms, bands at 1 k-point): 10 s (36 k-points) and 22 s (54 k-points) on 4 vCPUs.", "HSE06 single point with band energies (20 atoms, 54 k-points, bands at 3 k-points): 52 s on 16 vCPUs (AMD EPYC).", "HSE06 single point, 3 runs (cell with vacuum): from 63 s (40 atoms, 6 k-points) to 1.9 min (80 atoms, 3 k-points) on 16 vCPUs (AMD EPYC), summing to 4.1 min.", "Together these used 9.8 vCPU-hours.", "These runs were for 3 cuts of its faces together."]}}